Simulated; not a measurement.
{"formula": "Sr10Bi4O3", "space_group": "I4/mmm", "property": "surface energy and work function", "of": {"face": "(1 0 1)", "terminations": ["SrO, with Sr at 0.33 Å, SrO at 0.68 Å and Sr at 1.02 Å beneath it as cut", "Sr, with Bi at 0.44 Å beneath it as cut"]}, "method": {"name": "r²SCAN+rVV10 on a slab", "program": "dft", "known_error": "In our r²SCAN tests, work functions were 0.2 eV too low on average and up to 0.7 (37 faces of 16 crystals), and five elements' mean surface energies within 21% of measurement; compounds' are untested."}, "notes": ["The surface stress is rough: in our test on one face of a metal, it went from 0.8 to 1.9 N/m with the mesh and the thickness.", "The cut breaks 14.3 Sr–Bi (3.48 to 3.66 Å) and 4.1 Sr–O (2.53 to 3.11 Å) bonds per nm², for the two new faces together.", "The slab's two sides differ, so its energy and stress are their means, and any pair of numbers is in the order of the terminations.", "The slab is bare and stoichiometric. A learned potential (PET-OMat) chose its cut and starting positions, from which r²SCAN+rVV10 relaxed it, with its middle held. A reconstruction may have been missed, and no other thickness was tried.", "The values leave out spin–orbit coupling."], "caution": "Some of these results are doubtful; see the notes after them.", "values": {"mean_surface_energy_J_per_m2": 0.47, "work_function_eV": [2.75, 2.48], "mean_tensile_surface_stress_averaged_over_directions_N_per_m": 1.2, "outer_atoms_move_out_from_slab_middle_A": [{"Sr": 0.2, "O": -0.14}, {"Sr": -0.42}]}, "structure": {"cell": {"a": 5.062, "c": 38.423}, "sites": [["Sr", "4c", 0, 0.5, 0], ["Sr", "4e", 0, 0, 0.068], ["Sr", "4e", 0, 0, 0.2138], ["Sr", "8g", 0, 0.5, 0.1363], ["Bi", "4e", 0, 0, 0.3017], ["Bi", "4e", 0, 0, 0.4325], ["O", "2a", 0, 0, 0], ["O", "4e", 0, 0, 0.1329]], "relaxed_in": "r²SCAN+rVV10", "starting_structure": "a calculated one from the Alexandria database", "slab": {"atoms": 51, "thickness_A": 15.1, "surface_cell": {"a": 5.06, "b": 19.54, "gamma": 97.4}}}, "ground_state": {"method": "r²SCAN+rVV10", "program": "dft", "energy_above_hull_meV_per_atom": 78, "magnetic_order": "none"}, "notes_on_the_results": {"notes": ["Those differ slightly, which adds to the error of any difference between the runs, and can by itself fail a check.", "Another cut of this face gives 0.49 J/m²."]}, "run_times": {"this_property": ["The learned potential PET-OMat, first guess at the structure, which DFT may not use (17 atoms): 16 s on 4 vCPUs (Intel Xeon).", "The learned potential PET-OMat, screening and relaxations of candidate slabs, 4 runs: from 2.2 min (at most 112 atoms, 1 face) to 7.5 min (at most 112 atoms, 12 faces) on 16 vCPUs (AMD EPYC), summing to 16 min.", "r²SCAN+rVV10 relaxation in a fixed cell (17 atoms, 64 k-points, cell with vacuum, 5 steps): 2.5 min on 4 vCPUs (Intel Xeon Platinum 8175M).", "r²SCAN+rVV10 relaxation in a fixed cell (51 atoms, 16 k-points, cell with vacuum, 6 steps): 14 min on 16 vCPUs (Intel Xeon).", "r²SCAN+rVV10 relaxation in a fixed cell, 3 runs (cell with vacuum): from 13 s (51 atoms, 16 k-points, 10 steps) to 18 s (102 atoms, 8 k-points, 11 steps) on one H100 GPU, summing to 46 s.", "r²SCAN+rVV10 single point, 4 runs (17 atoms): from 67 s (121 k-points, cell with vacuum) to 16 min (462 k-points) on 4 vCPUs, summing to 22 min.", "r²SCAN+rVV10 single point, 3 runs (cell with vacuum): from 2.5 min (51 atoms, 33 k-points) to 6.3 min (102 atoms, 22 k-points) on 16 vCPUs, summing to 12 min.", "r²SCAN+rVV10 single point, 3 runs: from 5 s (34 atoms, 286 k-points) to 11 s (102 atoms, 18 k-points, cell with vacuum) on one H100 GPU, summing to 22 s.", "r²SCAN+rVV10 relaxation in a fixed cell (17 atoms, 64 k-points, cell with vacuum, 6 steps): 5.8 min on 4 vCPUs (AMD EPYC 9R45).", "r²SCAN+rVV10 single point (17 atoms, 121 k-points, cell with vacuum): 2.7 min on 4 vCPUs (Intel Xeon 6975P-C).", "Together these used 13 vCPU-hours and 68 s of an H100.", "These runs were for 6 cuts of its faces together."]}}